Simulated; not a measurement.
{"formula": "Na2Au", "space_group": "I4/mcm", "property": "orbital make-up of the electronic states", "method": {"name": "r²SCAN, with Löwdin's projections of the states", "program": "our DFT code", "known_error": "In our tests on 61 crystals, our DFT code and VASP agreed within 0.05 eV on a centre and 1 point on a share nine times in ten, but another choice of orbitals often changes a share by 10 to 60% of itself, and typically moves a centre by 0.1 eV, or by 0.3 for an early metal's d and 0.7 for a metal's p."}, "notes": ["Our DFT code projects the states on free atoms' orbitals, made orthogonal by Löwdin's method, and our own script averages over energy, so counts and shares are approximate.", "A shell's centre is the mean energy of the middle 80% of its filled states, over all its element's atoms, and its marks are the means around their 10% and 90% points. Its count includes its share of the bonds, so a formally empty shell has one too.", "Energies are from the Fermi level, and states are counted down to −12 eV. A shell may have gaps between its marks, so its centre is a mean and needn't be a level. Weight in a distant band can pull a mark far out, and the centre too.", "Densities of states are of both spins, and are converged to about 5%, except beside narrow peaks and in dips. Those at the Fermi level are averaged over about 0.1 eV, so beside a steep edge they take in its tail.", "These states are calculated without spin–orbit coupling, which would split Au 5d."], "caution": "Some of these results are doubtful; see the notes after them.", "values": {"filled_shells": {"Au 5d": {"electrons_per_atom": 9.8, "centre_eV": -4.3, "lower_mark_eV": -5.1, "upper_mark_eV": -3.5}}, "states_at_the_fermi_level_per_eV_per_atom": 0.29, "mean_states_per_eV_per_atom_in_ranges_from_the_fermi_level": {"−1.5 to 0 eV": 0.26, "−0.3 to 0 eV": 0.28, "0 to 0.3 eV": 0.3, "0 to 1.5 eV": 0.34}, "shares_at_the_fermi_level_percent": {"Au 5d": 5, "the rest": 95}, "states_at_the_fermi_level_per_eV_per_atom_of_its_element": {"Au 5d": 0.046}}, "structure": {"cell": {"a": 7.291, "c": 5.619}, "sites": [["Na", "8h", 0.1742, 0.6742, 0], ["Au", "4a", 0, 0, 0.25]], "relaxed_in": "r²SCAN", "starting_structure": "a calculated one from the Materials Project"}, "ground_state": {"method": "r²SCAN", "program": "our DFT code", "energy_above_hull_meV_per_atom": 0, "magnetic_order": "none"}, "notes_on_the_results": {"notes": ["Within 1.5 eV of the Fermi level the density of states, per eV and atom and averaged over about 0.1 eV, is highest (0.41) at +1.15 eV. Within 1.5 eV of the Fermi level it is lowest (0.23) at −1.20 eV.", "The rest of the states lies in shells that aren't named, such as most elements' outer s, or in no orbital, as between the atoms. At the Fermi level it is so large that the named shells are a poor description. Most metals' empty p shells aren't projected on, so their neighbours' counts and shares take in part of that weight."]}, "run_times": {"this_property": ["Our DFT code, r²SCAN single point with density of states (6 atoms, 8×8×8 k-mesh, 15×15×15 k-mesh for the density of states): 10 s on 16 vCPUs (AMD EPYC)."]}}